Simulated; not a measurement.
{"formula": "Ti5VRu6", "space_group": "Immm", "property": "Bader charges", "method": {"name": "r²SCAN, with Bader's analysis of the density", "program": "our DFT code", "known_error": "In our tests on over 100 crystals, our DFT code's and VASP's mean charges of an element differed by 0.01 e in the median, and by about 0.3 e at most, in perchlorates, where our DFT code's match a calculation with all the electrons."}, "notes": ["A Bader charge is not an oxidation state: in a salt it's usually smaller, and in an alloy it also counts how the atoms share the space.", "Our own script averages the atoms' charges, and gives any maximum of the density on a bond between two like atoms of a non-metal or metalloid to those atoms.", "Electrons between the atoms, as in an electride, count as an atom's unless the density has a maximum there."], "structure": {"cell": {"a": 4.316, "b": 6.105, "c": 12.948}, "sites": [["Ti", "2a", 0, 0, 0], ["Ti", "4i", 0, 0, 0.3349], ["Ti", "4j", 0.5, 0, 0.1672], ["V", "2d", 0.5, 0, 0.5], ["Ru", "4h", 0, 0.2476, 0.5], ["Ru", "8l", 0, 0.2513, 0.1653]], "relaxed_in": "r²SCAN", "starting_structure": "a calculated one from the Alexandria database"}, "values": {"mean_charges_e": {"Ti": 1.45, "V": 1.09, "Ru": -1.39}, "mean_basin_volumes_Å3": {"Ti": 9.0, "V": 9.8, "Ru": 19.3}}, "ground_state": {"method": "r²SCAN", "program": "our DFT code", "energy_above_hull_meV_per_atom": 8, "magnetic_order": "none"}, "run_times": {"this_property": ["Our DFT code, r²SCAN single point with Bader charges (12 atoms, 576 k-points): 15 s on 16 vCPUs (AMD EPYC)."]}}